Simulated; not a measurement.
{"formula": "La(SeO3)F", "space_group": "P2_1/c", "property": "band gap", "method": {"name": "HSE06, without phonons or spin–orbit coupling, but for the values that name the coupling", "program": "dft", "known_error": "In our tests on crystals other than halides to which it gave 4 to 6 eV, HSE06 missed 14 measured band gaps by 0.4 eV on average, nearly always too narrow, and 28 edges of absorption by as much, either way."}, "notes": ["HSE06's band edges were sought on its k-mesh, at points where the ground state's bands lie at or near their edges, and where its own levels pointed to a narrower gap. So a place that symmetry doesn't fix is usually taken from those bands, and is only rough.", "Coordinates of k are in the reciprocal axes of the conventional cell."], "caution": "The crystal's structure or ground state is in some doubt; see the notes after the results.", "values": {"band_gap_eV": 5.39, "gap_type": "indirect", "valence_top_at": "Γ", "conduction_bottom_at": "zone-boundary point k = (0.5, 0.5, 0)", "least_direct_gap_eV": 5.46, "least_direct_gap_at": "near k = (0.17, 0.37, 0)", "band_gap_with_spin_orbit_eV": 5.39}, "structure": {"cell": {"a": 18.162, "b": 7.155, "c": 8.483, "beta": 96.87}, "sites": [["La", "4e", 0.046, 0.1736, 0.2004], ["La", "4e", 0.1535, 0.6689, 0.1188], ["La", "4e", 0.4506, 0.6804, 0.1865], ["Se", "4e", 0.196, 0.1744, 0.9765], ["Se", "4e", 0.3024, 0.5962, 0.9082], ["Se", "4e", 0.4004, 0.1792, 0.0212], ["O", "4e", 0.1358, 0.141, 0.4736], ["O", "4e", 0.1532, 0.0184, 0.0892], ["O", "4e", 0.1691, 0.1106, 0.7879], ["O", "4e", 0.2298, 0.7466, 0.8769], ["O", "4e", 0.3026, 0.5696, 0.1068], ["O", "4e", 0.3791, 0.735, 0.9124], ["O", "4e", 0.4225, 0.034, 0.1789], ["O", "4e", 0.4401, 0.0879, 0.8688], ["O", "4e", 0.4665, 0.1493, 0.5649], ["F", "4e", 0.0028, 0.648, 0.5818], ["F", "4e", 0.0361, 0.5051, 0.1506], ["F", "4e", 0.0848, 0.7101, 0.8465]], "relaxed_in": "r²SCAN", "starting_structure": "a calculated one from the Materials Project"}, "ground_state": {"method": "r²SCAN", "program": "dft", "energy_above_hull_meV_per_atom": 4, "band_gap_eV": 4.32, "magnetic_order": "none"}, "notes_on_the_results": {"notes": ["Spin–orbit coupling doesn't change the gap in r²SCAN on this structure, and so is taken not to change HSE06's.", "The remaining notes are on the crystal's structure and ground state.", "Learned potentials relaxed some other structures of this formula and put them higher, and DFT didn't calculate them, so one may still be lower."]}, "run_times": {"this_property": ["HSE06 single point with band energies (72 atoms, 4 k-points, bands at 7 k-points): 72 s on 32 vCPUs (AMD EPYC).", "r²SCAN+SOC single point with band energies (72 atoms, 8 k-points, with a search for the band edges over many further k-points): 1.7 min on 16 vCPUs (AMD EPYC).", "Together these used 65 vCPU-minutes.", "Of these, the runs added for a study of the band edges with spin–orbit coupling (methods run: r²SCAN+SOC) used 27 vCPU-minutes.", "A calculation may also rest on runs that weren't added for it."]}}